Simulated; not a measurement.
{"series": "CH3CH2OH* → CH2CH2OH* + H* on Rh(111)", "what_changes": "the layer that covers the face", "about": "These values are gathered from the members' own records, and the series may have further members that aren't given here. A pair of members is compared in the methods that have both. The methods disagree on it if two put it in opposite orders, each by more than any stated margin, and it's otherwise too close to tell if one is within that margin. Signs are counted likewise. A percentage is null where the mean size is within the margin. Agreement between methods doesn't show that they're right.", "quantities": [{"quantity": "the top above the free molecule, in eV", "methods_and_checks": ["Plane-wave PAW DFT. rev-vdW-DF2 made the structures and vibrations, from starts that learned potentials proposed, and r²SCAN+rVV10, optB88-vdW and RPBE are single points on those structures. optB88-vdW is close kin to rev-vdW-DF2, so their agreement shows little. RPBE has no dispersion, so it binds large fragments too weakly, to the slab and to each other. A star marks what is adsorbed. Energies are electronic, with no zero-point energy unless they say so. PET-MAD ran with D3 dispersion. A covered cell keeps its whole layer, and no barrier to getting through that is counted. Against 15 barriers of small molecules on Ru, Rh, Ir and NiAl, derived from measurements (three are those of functionals that match molecular beams, one of them RPBE), the mean absolute error was 0.41 eV (46% of the mean size) in rev-vdW-DF2, 0.50 (55%) in r²SCAN+rVV10, 0.35 (39%) in optB88-vdW and 0.16 (18%) in RPBE. On average rev-vdW-DF2 put the 7 from the gas 0.56 eV (77%) too low, the 5 splittings on the surface 0.29 eV (31%) too low and the 3 recombinations 0.28 eV (22%) too high. In rev-vdW-DF2, 29 differences between them of over 0.2 eV (0.87 on average) were 58% off, and 86% had the right sign. So rev-vdW-DF2 missed our pass mark (0.2 eV and 25%, with differences under 50% off and 85% right in sign). RPBE met it. Trends between faces are barely tested. No measured case had a halogen, a precursor or a large ligand, or was on Mo or a silicide. That check is of clean faces. Among spectators only two values were checked, water's binding among O on Ru and CO's barrier to burning among O on Rh (with 0.44 of a layer, against the measured 0.5), and the mean absolute error was 0.18 eV (20% of the mean size) in rev-vdW-DF2, 0.33 (37%) in r²SCAN+rVV10, 0.18 (21%) in optB88-vdW and 0.27 (30%) in RPBE. These are too few for a pass."], "members": [{"member": "none", "rev-vdW-DF2": -0.12, "r²SCAN+rVV10": -0.36, "optB88-vdW": -0.07, "RPBE": 0.96}, {"member": "hfac*, 2 in the cell, or 1.3 a nm² (hfac is hexafluoroacetylacetonate, C5HO2F6)", "note": "Its own record lists doubts.", "rev-vdW-DF2": -0.55, "r²SCAN+rVV10": -0.78, "optB88-vdW": -0.54, "RPBE": 0.71}, {"member": "(Cp)*, 3 in the cell, or 1.9 a nm² (Cp is cyclopentadienyl, C5H5)", "note": "Its own record lists doubts.", "rev-vdW-DF2": 0.09, "r²SCAN+rVV10": -0.12, "optB88-vdW": 0.11, "RPBE": 1.29}, {"member": "(EtCp)*, 3 in the cell, or 1.9 a nm² (EtCp is ethylcyclopentadienyl, C7H9)", "note": "Its own record lists doubts.", "rev-vdW-DF2": 0.17, "r²SCAN+rVV10": 0.04, "optB88-vdW": 0.18, "RPBE": 0.92}, {"member": "(MeCp)*, 3 in the cell, or 1.9 a nm² (MeCp is methylcyclopentadienyl, C6H7)", "note": "Its own record lists doubts.", "rev-vdW-DF2": 0.1, "r²SCAN+rVV10": -0.11, "optB88-vdW": 0.11, "RPBE": 1.35}, {"member": "acac*, 3 in the cell, or 1.9 a nm² (acac is acetylacetonate, C5H7O2)", "note": "Its own record lists doubts.", "rev-vdW-DF2": -0.19, "r²SCAN+rVV10": -0.44, "optB88-vdW": -0.18, "RPBE": 1.29}, {"member": "Me-amd*, 4 in the cell, or 2.5 a nm² (Me-amd is N,N'-dimethylacetamidinate, C4H9N2)", "note": "Its own record lists doubts.", "rev-vdW-DF2": 0.05, "r²SCAN+rVV10": -0.14, "optB88-vdW": 0.01, "RPBE": 1.43}, {"member": "CH2CHCH2*, 3 in the cell, or 3.0 a nm²", "note": "Its own record lists doubts.", "rev-vdW-DF2": 0.28, "r²SCAN+rVV10": 0.04, "optB88-vdW": 0.32, "RPBE": 1.79}, {"member": "PF3*, 3 in the cell, or 3.0 a nm²", "note": "Its own record lists doubts.", "rev-vdW-DF2": -0.24, "r²SCAN+rVV10": -0.48, "optB88-vdW": -0.24, "RPBE": 1.05}, {"member": "Cl*, 6 in the cell, or 6.0 a nm²", "note": "Its own record lists doubts.", "rev-vdW-DF2": 0.0, "r²SCAN+rVV10": -0.23, "optB88-vdW": -0.03, "RPBE": 1.29}, {"member": "CO*, 10 in the cell, or 9.9 a nm²", "note": "Its own record lists doubts.", "rev-vdW-DF2": 0.15, "r²SCAN+rVV10": -0.16, "optB88-vdW": 0.32, "RPBE": 2.23}, {"member": "F*, 10 in the cell, or 9.9 a nm²", "note": "Its own record lists doubts.", "rev-vdW-DF2": -0.83, "r²SCAN+rVV10": -1.09, "optB88-vdW": -0.81, "RPBE": 0.68}], "agreement": {"margin": 0.05, "all methods but RPBE": {"on_each_member's_sign": {"agree": 5, "disagree": 3, "too_close_to_tell": 4}, "on_each_pair's_order": {"agree": 54, "disagree": 1, "too_close_to_tell": 11}}, "all methods": {"on_each_member's_sign": {"agree": 0, "disagree": 10, "too_close_to_tell": 2}, "on_each_pair's_order": {"agree": 41, "disagree": 12, "too_close_to_tell": 13}}, "r²SCAN+rVV10 against rev-vdW-DF2": {"on_each_member's_sign": {"agree": 5, "disagree": 3, "too_close_to_tell": 4}, "on_each_pair's_order": {"agree": 56, "disagree": 0, "too_close_to_tell": 10}, "mean_difference": -0.228, "mean_absolute_difference_as_percent_of_the_mean_size": 98.9, "mean_absolute_difference_in_changes_between_members_as_percent_of_their_mean_size": 13.1}, "optB88-vdW against rev-vdW-DF2": {"on_each_member's_sign": {"agree": 10, "disagree": 0, "too_close_to_tell": 2}, "on_each_pair's_order": {"agree": 57, "disagree": 0, "too_close_to_tell": 9}, "mean_difference": 0.0225, "mean_absolute_difference_as_percent_of_the_mean_size": 14.8, "mean_absolute_difference_in_changes_between_members_as_percent_of_their_mean_size": 14.4}, "RPBE against rev-vdW-DF2": {"on_each_member's_sign": {"agree": 5, "disagree": 5, "too_close_to_tell": 2}, "on_each_pair's_order": {"agree": 45, "disagree": 9, "too_close_to_tell": 12}, "mean_difference": 1.34, "mean_absolute_difference_as_percent_of_the_mean_size": 580.5, "mean_absolute_difference_in_changes_between_members_as_percent_of_their_mean_size": 94.2}}}]}